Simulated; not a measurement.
{"formula": "GeS2", "space_group": "Fdd2", "property": "relaxed structure and ground state", "method": {"name": "OFR2", "program": "VASP 6.6.1", "in_general": "The crystal is relaxed with density functional theory in VASP, a plane-wave PAW code, using OFR2, a meta-GGA functional that takes the density's Laplacian in place of the orbitals' kinetic energy, with spin. DFT starts from a learned potential's guess (PET-MAD or PET-OMat) where that lies near the starting structure, and from the starting structure too where the guess goes far. A few collinear magnetic orders are tried wherever a moment survives, and the relaxation keeps the starting symmetry unless such an order lowers it. All this is at 0 K, for perfectly ordered crystals, without zero-point energy, spin–orbit coupling, a Hubbard U or long-range dispersion forces. VASP gives the energies, forces and stresses, and our own optimiser moves the atoms and the cell, with the stress corrected for the finite cutoff. In our tests 14 of 17 magnets with up to four atoms gave a result, for 4 to 38 core-hours each, and most larger ones hadn't after three hours on 16 CPUs. Its stress missed its energy's slope by enough to move the volumes of elemental H, Mn and Fe by 4 to 5%, and its forces on Zr were noisy by up to 0.08 eV/Å. Two elements that it doesn't take here converged in it to energies that seem too low by over 0.1 eV per atom, and a compound could do the same.", "caveats": ["In our tests this functional took one or more elements, which it isn't run on, to energies that seem too low by over 0.1 eV per atom. A compound could do the same."]}, "values": {"volume_Å3_per_atom": 25.68, "density_g_per_cm3": 2.95, "formation_energy_eV_per_atom": -0.357, "band_gap_eV": 2.47, "least_direct_gap_eV": 2.57, "magnetic_order": "none"}, "structure": {"cell": {"a": 11.669, "b": 22.515, "c": 7.039}, "sites": [["Ge", "8a", 0, 0, 0], ["Ge", "16b", 0.1231, 0.1125, 0.2608], ["S", "16b", 0.0487, 0.426, 0.3044], ["S", "16b", 0.0629, 0.3719, 0.8076], ["S", "16b", 0.0895, 0.2713, 0.4083]], "relaxed_in": "OFR2", "starting_structure": "a calculated one from the Materials Project", "before_relaxation": {"space_group": "Fdd2", "cell": {"a": 11.668, "b": 22.674, "c": 7.262}, "sites": [["Ge", "8a", 0, 0, 0], ["Ge", "16b", 0.1211, 0.1128, 0.2565], ["S", "16b", 0.0483, 0.4265, 0.3112], ["S", "16b", 0.0655, 0.3714, 0.795], ["S", "16b", 0.0912, 0.2724, 0.4061]]}}, "notes_on_the_results": {"notes": ["Relaxed GeS₂: space group Fdd2, 18 atoms in the primitive cell, 25.68 Å³ per atom, 2.95 g/cm³", "Neighbours: Ge1 has 4 S at 2.23 Å [GeS₄ tetrahedron, angles 104 to 120°]. Ge2 has 4 S (2 at 2.22 and 2 at 2.23 Å) [GeS₄ tetrahedron, angles 100 to 114°]. S1 has 2 Ge at 2.23 Å (100° apart). S2 has 2 Ge at 2.22 and 2.23 Å (102° apart). S3 has 2 Ge at 2.22 and 2.23 Å (101° apart). The shortest Ge–Ge distance is 3.43 Å.", "Formation energy: −0.357 eV per atom, from Ge (space group Fd-3m) and orthorhombic S₈ (space group Fddd).", "Magnetism: no moments survive from a start with parallel spins.", "Band gap (OFR2): 2.47 eV, indirect, from a point near k = (1, 1, 0.22) to a point near k = (0, 0.45, 0.14). The least direct gap is 2.57 eV, at a point near k = (0.07, 0.37, 0.18). Here k is in the reciprocal axes of the conventional cell."]}, "run_times": {"this_calculation": ["The learned potential PET-MAD, first guess at the structure, which DFT may not use (18 atoms): 12 s on 4 vCPUs (AMD EPYC).", "VASP, OFR2 single point (18 atoms, 15 k-points, spin-polarised, light settings): 14 min on 4 vCPUs (AMD EPYC).", "VASP, OFR2 single point (18 atoms, 48 k-points): 9.6 min on 16 vCPUs (AMD EPYC).", "The learned potential PET-OMat, finite-difference Hessian to precondition DFT's relaxation (18 atoms): 8 s on 4 vCPUs (AMD EPYC).", "VASP, OFR2 relaxation (18 atoms, 15 k-points, 4 steps): 24 min on 16 vCPUs (AMD EPYC).", "VASP, OFR2 single point with band energies (18 atoms, 20 k-points, bands at 157 k-points): 14 min on 16 vCPUs (AMD EPYC).", "Together these used 14 vCPU-hours."]}}